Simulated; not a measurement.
{"formula": "NdVO4", "space_group": "I4_1/amd", "property": "an insulator's optical gap, which is its quasiparticle gap less the exciton's binding", "method": {"name": "G₀W₀ with the Bethe–Salpeter equation, starting from the crystal as relaxed in r²SCAN", "program": "dft", "as_run": ["Optical gap by G₀W₀ and the Bethe–Salpeter equation, in the DFT code, from r²SCAN's states on its structure from r²SCAN. Spin–orbit coupling, phonons and the ions' screening are left out."], "by_quantity": ["optical gap: G₀W₀ and the Bethe–Salpeter equation, for the lowest exciton, which may be dark or indirect"], "in_general": "The lowest singlet exciton's binding energy is taken off G₀W₀'s gap from r²SCAN. Spin–orbit coupling, phonons and the ions' screening are left out. The result missed 45 measured optical gaps above 3 eV by 0.4 eV on average, against HSE06's 0.8. It averaged 0.3 eV too low above 5 eV. Those tests extrapolated the basis, where this calculation takes the DFT code's correction for it, and their errors needn't hold where compact d or f levels form a band edge. The DFT code calculates the quasiparticle levels and solves the equation. Our own scripts extrapolate both in k-points, apply the DFT code's correction for the incomplete basis, subtract the binding from the gap, and use the Wannier–Mott formula for an exciton that is too wide.", "caveats": ["No parameter was fitted to measurement, but r²SCAN is G₀W₀'s usual start here because it came nearest to measured gaps in tests, which may have included this crystal.", "Our PAW files hold the 4f electrons of Nd in the core, as those of a trivalent ion, so its 4f moments and levels are left out unless a method treats that shell by name."]}, "notes": ["Optical gap by G₀W₀ and the Bethe–Salpeter equation, in the DFT code, from r²SCAN's states on its structure from r²SCAN. Spin–orbit coupling, phonons and the ions' screening are left out."], "caution": "Some of these results are doubtful; see the notes after them.", "structure": {"origin_choice": 2, "cell": {"a": 7.362, "c": 6.437}, "sites": [["Nd", "4a", 0, 0.75, 0.125], ["V", "4b", 0, 0.25, 0.375], ["O", "16h", 0, 0.0708, 0.2062]], "relaxed_in": "r²SCAN", "starting_structure": "a measured one from the Crystallography Open Database"}, "values": {"optical_gap_by_G₀W₀_and_the_Bethe–Salpeter_equation_in_eV": 3.98, "energy_of_the_lowest_direct_exciton_by_G₀W₀_and_the_Bethe–Salpeter_equation_in_eV": 3.98, "excess_of_the_least_direct_gap_over_the_band_gap_by_G₀W₀_before_the_exciton_in_eV": 0, "binding_energy_of_the_exciton_that_the_optical_gap_counts_in_eV": 0.97, "band_gap_by_G₀W₀_before_the_exciton_in_eV": 4.95, "is_found_to_have_a_dark_or_weak_lowest_exciton_with_no_bright_line_within_0.4_eV_(counted_as_no_if_its_brightness_isn't_calculated)": false}, "notes_on_the_results": {"notes": ["Band gap by G₀W₀: 4.95 eV, direct, at Γ. Other k-points, in another valley or along a flat band, lie so near an edge in energy that whether the gap is direct is too close to tell. Taken at face value, the valence band is 0.02 eV lower at a point near k = (0, 0, 0.29) than at Γ. Here k is in the reciprocal axes of the conventional cell.", "On r²SCAN's bands, all moved by one shift, the equation binds the lowest singlet exciton by 1.24 eV below the least direct gap, with an electronic permittivity of 3.65 in the random-phase approximation, after numerical corrections to the 1.23 and 1.23 eV that meshes of 64 and 125 k-points give. On G₀W₀'s own levels, by a run on a coarse mesh, that becomes 0.97 eV.", "The lowest singlet is dark, with an oscillator strength under 0.0001 per nm³. It sets the optical gap all the same, since it can still absorb a little, by itself or with a phonon. Where the first bright line lies isn't settled.", "Optical gap: 3.98 eV, with a numerical error of about 0.26 eV. That error's share from the basis isn't measured for this crystal, but is taken as 40% of G₀W₀'s correction for it, and at least 0.25 eV.", "The compact d levels of V converge very slowly with the basis in GW, so where they form a band edge, the gap rests on the DFT code's correction for that basis, and may be off by a few tenths of an eV. But its accuracy isn't established for V, where the error may be larger. The 4f electrons of Nd are held in the core, so this is the gap between the other bands, and any 4f level inside it is missed."], "on_the_method": {"caveats": ["The compact d levels of V converge very slowly with the basis in GW, so where they form a band edge, the gap rests on the DFT code's correction for that basis, and may be off by a few tenths of an eV. But its accuracy isn't established for V, where the error may be larger."], "uncertainty_of_the_calculation": {"optical gap": "0.26 eV"}}}, "run_times": {"this_calculation": ["G₀W₀@r²SCAN quasiparticle energies with their ground state (12 atoms, 32 k-points, 444 bands, 100 eV screening cutoff): 6.8 min on 4 vCPUs (Intel Xeon).", "G₀W₀@r²SCAN quasiparticle energies with their ground state (12 atoms, 4×4×4 k-mesh, 444 bands, 100 eV screening cutoff): 3.8 min on 16 vCPUs (AMD EPYC).", "G₀W₀@r²SCAN quasiparticle energies without the basis correction, with their ground state (12 atoms, 4×4×4 k-mesh, 444 bands, 100 eV screening cutoff): 50 s on 4 vCPUs (Intel Xeon).", "G₀W₀@r²SCAN quasiparticle energies with the basis correction, with their ground state (12 atoms, 4×4×4 k-mesh, 316 bands, 100 eV screening cutoff): 51 s on 4 vCPUs (Intel Xeon).", "r²SCAN single point with band energies, 3 runs (12 atoms): from 3 s (45 k-points, bands at 10 k-points) to 16 s (6×6×6 k-mesh, bands at 53 k-points) on 4 vCPUs, summing to 31 s.", "r²SCAN DFPT permittivity and Born charges with their ground state (12 atoms, 4×4×4 k-mesh): 18 s on 16 vCPUs (AMD EPYC).", "BSE@r²SCAN singlet and triplet excitons with their ground state and RPA screening, 5 runs (12 atoms): from 6 s (3×3×3 k-mesh, 21 valence and 10 conduction bands, 140 empty bands in the screening, 50 eV screening cutoff) to 44 s (3×3×3 k-mesh, 24 valence and 28 conduction bands, 457 empty bands in the screening, 110 eV screening cutoff) on 16 vCPUs, summing to 2.2 min.", "BSE@G₀W₀@r²SCAN singlet exciton with its quasiparticle energies and ground state (12 atoms, 4×4×4 k-mesh, 21 valence and 10 conduction bands, 396 empty bands in the screening, 100 eV screening cutoff): 7.8 min on 16 vCPUs (Intel Xeon).", "Together these used 4.4 vCPU-hours."]}}